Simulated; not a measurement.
{"formula": "Sr2NiN2", "space_group": "I4/mmm", "property": "electric field gradients and quadrupole couplings", "method": {"name": "r²SCAN", "program": "our DFT code", "known_error": "In our tests on 74 crystals, none a known magnet or with a U, 83 quadrupole couplings lay typically 10% from the measured ones, but small ones can be far off, and in four salts with nearly degenerate d orbitals Fe's Mössbauer splittings were mostly 1.6 to 3 times too large."}, "notes": ["The gradients are for atoms at rest. Vzz is the tensor's principal value of largest size. A coupling is the size of eQVzz/h, for the isotope's tabulated quadrupole moment Q (Stone, IAEA, INDC(NDS)-0833, 2021).", "The gradient at Ni is less sure than the known error says. In our repeats of gradients over 0.3 × 10²¹ V/m² that passed our other checks, our DFT code's and VASP's sizes differed by over a quarter at 17 of 48 sites of Ni and 12 of 44 of Ir, against 4% of all others.", "The gradients are those of the magnetic state, whose order, uneven filling of the orbitals or slight distortion can give a site a gradient or an asymmetry that the structure's symmetry forbids. Where it makes a site's atoms differ, the largest is given. An NQR line leaves out the hyperfine field of that order, which would split it.", "The remaining notes are on the crystal's structure and ground state.", "r²SCAN can choose the wrong magnetic order, or give one to a crystal that really has none."], "caution": "The crystal's structure or ground state is in some doubt; see the notes after the results.", "structure": {"cell": {"a": 3.819, "c": 12.442}, "sites": [["Sr", "4e", 0, 0, 0.3515], ["Ni", "2a", 0, 0, 0], ["N", "4e", 0, 0, 0.14]], "relaxed_in": "r²SCAN", "starting_structure": "a calculated one from the Materials Project"}, "values": {"sites": {"Sr": {"Vzz_1e21_V_per_m2": 7.02, "asymmetry": 0.1, "isotope": "87Sr", "quadrupole_coupling_size_MHz": 51.8, "highest_NQR_line_MHz": 8.62}, "Ni": {"Vzz_1e21_V_per_m2": -2.69, "asymmetry": 0.13, "isotope": "61Ni", "quadrupole_coupling_size_MHz": 10.5, "highest_NQR_line_MHz": 5.28}, "N": {"Vzz_1e21_V_per_m2": -2.59, "asymmetry": 0.06, "Vzz_axis": "along c (towards a neighbouring Ni)", "isotope": "14N", "quadrupole_coupling_size_MHz": 1.28, "highest_NQR_line_MHz": 0.98}}}, "ground_state": {"method": "r²SCAN", "program": "our DFT code", "energy_above_hull_meV_per_atom": 0, "magnetic_order": "antiferromagnetic", "kind_of_order_is_decided_in_this_method": false}, "notes_on_the_results": {"notes": ["By Löwdin's projections, N's p orbital along the axis of Vzz holds 1.48 electrons, and the two across it 1.38 each on average. These counts move charge from anions to cations, so they compare only between sites with like neighbours, and to about 0.03 electron. In our tests an imbalance of under 0.2 electron followed the gradient poorly.", "The remaining notes are on the crystal's structure and ground state.", "The magnetic order is undecided, since the states that were compared may fill their orbitals differently.", "In its magnetic order, a distortion strains the crystal by up to 0.3%, which is averaged out in the structure that is given.", "Without a U, the gap in r²SCAN of a compound with moments on an open d shell can be several times too narrow."]}, "run_times": {"this_property": ["Our DFT code, r²SCAN single point with electric field gradients (10 atoms, 225 k-points, spin-polarised): 9 s on 16 vCPUs (AMD EPYC).", "Our DFT code, r²SCAN single point (10 atoms, 225 k-points, spin-polarised): 12 s on 16 vCPUs (AMD EPYC).", "Together these used 5.6 vCPU-minutes."]}}